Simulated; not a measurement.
{"formula": "Ti2Bi", "space_group": "Cmcm", "property": "plasma frequency and Fermi velocity", "method": {"name": "r²SCAN", "program": "The DFT code and BoltzTraP2 26.3.1", "known_error": "In our tests on 28 metals, its plasma frequencies missed the measured ones by 13% in the median and were mostly too high, most of all in the magnets Fe and FeSn, at 1.7 and 2.6 times the measured."}, "notes": ["BoltzTraP2 interpolated the bands from 1770 irreducible k-points. The sums over the Fermi surface are at 300 K, without spin–orbit coupling, averaged over magnetic domains. The plasma frequency is Drude's, unscreened. All electrons are taken to have one mean free path λ, which isn't calculated. Correlations that make electrons heavier are left out.", "These are the figures of the magnetic order that is given, and can change much with that order.", "The remaining notes are on the crystal's structure and ground state.", "r²SCAN can give a metal moments that are too large, or that the real one lacks, and can choose the wrong order."], "caution": "The crystal's structure or ground state is in some doubt; see the notes after the results.", "values": {"plasma_frequency_eV": 2.21, "rms_fermi_velocity_1e5_m_per_s": 2.15, "resistivity_times_mean_free_path_1e-16_ohm_m2": 23.3, "lowest_plasma_frequency_eV": 2.0, "highest_plasma_frequency_eV": 2.45, "resistivity_times_mean_free_path_along_best_axis_1e-16_ohm_m2": 17.9, "resistivity_times_mean_free_path_along_worst_axis_1e-16_ohm_m2": 30.1}, "structure": {"cell": {"a": 3.725, "b": 13.799, "c": 4.584}, "sites": [["Ti", "4c", 0, 0.0748, 0.25], ["Ti", "4c", 0, 0.7382, 0.25], ["Bi", "4c", 0, 0.399, 0.25]], "relaxed_in": "r²SCAN", "starting_structure": "a calculated one from the Open Quantum Materials Database"}, "ground_state": {"method": "r²SCAN", "program": "dft", "energy_above_hull_meV_per_atom": 72, "magnetic_order": "antiferromagnetic"}, "notes_on_the_results": {"notes": ["The plasma frequency is 2.45 eV along c, 2.14 along a and 2.00 along b, with a root mean square of 2.21. On their own k-mesh, these sums have 0.79 states per eV and atom at the Fermi level.", "The resistivity times λ is 17.9 × 10⁻¹⁶ Ω m² along c, 25.2 along a and 30.1 along b, with a harmonic mean of 23.3.", "The remaining notes are on the crystal's structure and ground state.", "The crystal lies 72 meV per atom above another structure of this formula, one from the Materials Project in space group I4/mmm.", "In its magnetic order, a distortion strains the crystal by up to 1.0% and shifts atoms by up to 0.01 Å, which is averaged out in the structure that is given."]}, "run_times": {"this_property": ["r²SCAN single point with band energies, 9 runs (12 atoms, 480 k-points, spin-polarised): from 64 s (bands at 248 k-points) to 2.0 min (bands at 320 k-points) on 16 vCPUs (Intel Xeon), summing to 14 min.", "BoltzTraP2, band interpolation and Boltzmann transport, 4 runs (12 atoms, 16 bands): from 4 s (99 irreducible k-points) to 18 s (1,770 irreducible k-points) on 4 vCPUs (AMD EPYC), summing to 32 s.", "Together these used 3.8 vCPU-hours."]}}